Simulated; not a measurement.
{"formula": "Zr3ZnS", "space_group": "Cmcm", "property": "orbital make-up of the electronic states", "method": {"name": "r²SCAN, with Löwdin's projections of the states", "program": "our DFT code", "known_error": "In our tests on 61 crystals, our DFT code and VASP agreed within 0.05 eV on a centre and 1 point on a share nine times in ten, but another choice of orbitals often changes a share by 10 to 60% of itself, and typically moves a centre by 0.1 eV, or by 0.3 for an early metal's d and 0.7 for a metal's p."}, "notes": ["Our DFT code projects the states on free atoms' orbitals, made orthogonal by Löwdin's method, and our own script averages over energy, so counts and shares are approximate.", "A shell's centre is the mean energy of the middle 80% of its filled states, over all its element's atoms, and its marks are the means around their 10% and 90% points. Its count includes its share of the bonds, so a formally empty shell has one too.", "In our tests against measurement (in arXiv:1505.05245 and arXiv:2007.11150), r²SCAN put the d states of Zn and Cd 1.6 to 3.2 eV too high.", "Energies are from the Fermi level, and states are counted down to −17 eV. A shell may have gaps between its marks, so its centre is a mean and needn't be a level. Weight in a distant band can pull a mark far out, and the centre too.", "Densities of states are of both spins, and are converged to about 5%, except beside narrow peaks and in dips. Those at the Fermi level are averaged over about 0.1 eV, so beside a steep edge they take in its tail.", "The rest of the states lies in shells that aren't named, such as most elements' outer s, or in no orbital, as between the atoms. Most metals' empty p shells aren't projected on, so their neighbours' counts and shares take in part of that weight."], "values": {"filled_shells": {"Zr 4d": {"electrons_per_atom": 3.3, "centre_eV": -1.93, "lower_mark_eV": -6.2, "upper_mark_eV": -0.3}, "Zn 3d": {"electrons_per_atom": 9.9, "centre_eV": -7.1, "lower_mark_eV": -7.2, "upper_mark_eV": -7.0}, "S 3p": {"electrons_per_atom": 4.4, "centre_eV": -5.94, "lower_mark_eV": -6.8, "upper_mark_eV": -4.5}}, "states_at_the_fermi_level_per_eV_per_atom": 0.86, "mean_states_per_eV_per_atom_in_ranges_from_the_fermi_level": {"−1.5 to 0 eV": 0.8, "−0.3 to 0 eV": 0.74, "0 to 0.3 eV": 0.89, "0 to 1.5 eV": 0.58}, "shares_at_the_fermi_level_percent": {"Zr 4d": 84, "S 3p": 1, "Zn 3d": 1, "the rest": 14}, "states_at_the_fermi_level_per_eV_per_atom_of_its_element": {"Zr 4d": 1.2, "Zn 3d": 0.036, "S 3p": 0.053}}, "structure": {"cell": {"a": 3.58, "b": 11.689, "c": 9.414}, "sites": [["Zr", "4c", 0, 0.0637, 0.25], ["Zr", "8f", 0, 0.3553, 0.0637], ["Zn", "4c", 0, 0.7434, 0.25], ["S", "4a", 0, 0, 0]], "relaxed_in": "r²SCAN", "starting_structure": "a calculated one from the Open Quantum Materials Database"}, "ground_state": {"method": "r²SCAN", "program": "our DFT code", "energy_above_hull_meV_per_atom": 8, "magnetic_order": "none"}, "notes_on_the_results": {"notes": ["Within 1.5 eV of the Fermi level the density of states, per eV and atom and averaged over about 0.1 eV, is highest (1.14) at the lower end of that range. Within 1.5 eV of the Fermi level it is lowest (0.43) at +0.80 eV."]}, "run_times": {"this_property": ["Our DFT code, r²SCAN single point with density of states (10 atoms, 400 k-points, 2,527-point k-mesh for the density of states): 32 s on 16 vCPUs (AMD EPYC)."]}}